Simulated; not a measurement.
{"material": "Pm-3m Fe₄N(111) on Pbcn Mo₂C(010)", "family": "joints between two conductors", "design": {"substrate": "Mo2C", "film": "Fe4N", "fit": 1}, "method": "One abrupt interface between two stoichiometric slabs in vacuum, at 0 K, with the film strained to the substrate. Indices are on the axes of each space group's standard setting. Each crystal was relaxed beforehand in r²SCAN+rVV10 in VASP. The learned potential PET-MAD ranked its faces and endings, and with D3 chose the arrangement, and but for magnetic metals and some other magnets set the film's thinning and inner displacements and each slab's far face, which DFT holds as they are. r²SCAN+rVV10 in our DFT code (PAW, 480 eV, dipole correction) relaxed up to 6 Å on each side of the interface, and the same atoms of each slab alone, for up to three pairs of endings. The values are those of the pair with the highest work of separation less the cost of its two cuts, which is the potential's less what the bare slabs gain in DFT.", "check_against_measurements": {"summary": "The works were compared with published values for 30 pairs. The 6 pairs of solid elements, whose values rest on estimated surface energies, were 0.27 J/m² off (root mean square), but the 24 of a metal on a carbide, nitride or boride, mostly measured as liquid drops and then raised by 28% (the median by which the solid metals' calculated surface energies exceed their liquids' measured surface tensions), were 1.3 J/m² too high on average, and their differences hardly beat predicting none (1.15 against 1.26 J/m²). The work functions of 41 faces, nearly all of elements, were 0.31 eV off, and 0.11 eV too low on average. Works between other compounds, and the distance, are unchecked. About a fifth of the library was added after this comparison: most of its magnets, ordered alloys and semimetals, every crystal of over 24 atoms, and those with Pr, Nd or a noble gas.", "properties": {"work of separation": {"bar": "missed, with an error in a change of 1.18 J/m², against a bar of 0.45 and 1.44 for predicting no change", "least_change_taken_as_resolved": "1.45 J/m²"}, "contact potential": {"bar": "missed, with an error in a change of 0.41 eV, against a bar of 0.30 and 0.82 for predicting no change", "least_change_taken_as_resolved": "0.45 eV"}}}, "warnings": ["r²SCAN often makes a magnetic metal's moments too large, as it may Fe₄N's.", "Nothing tests how far the two crystals would react in time, or whether this interface could be grown. Other faces, endings or oxygen contents can give very different values."], "substrate": {"formula": "Mo2C", "space_group": "Pbcn", "lattice_lengths_A": [4.721, 6.046, 5.207], "face": "(010)", "cells_in_the_ending": 1, "outer_planes_before_relaxing": "Mo₂C, Mo₂C at 1.5 Å", "on_the_relaxed_bare_face": "each element's outermost atom lies at a depth of 0.0 Å for C and 0.2 Å for Mo", "bare_work_function_eV": 4.41}, "film": {"formula": "Fe4N", "space_group": "Pm-3m", "lattice_lengths_A": [3.789, 3.789, 3.789], "face": "(111)", "cells_in_the_ending": 1, "outer_planes_before_relaxing": "Fe₄, N at 1.1 Å, Fe₄ at 2.2 Å", "on_the_relaxed_bare_face": "each element's outermost atom lies at a depth of 0.0 Å for Fe and 1.1 Å for N", "note": "The lattice lengths are the unstrained crystal's, and the bare levels the strained film's.", "bare_work_function_eV": 4.8}, "fit": "2 cells of Fe₄N(111) on 2 of Mo₂C(010), with [10-1] along [001], in 49.2 Å² and 108 atoms; the film is strained by +1.7% and −2.8% in the plane and +0.6% along its normal", "values": {"work_of_separation_J_per_m2": 4.91, "shortest_distance_across_A": 1.96, "contact_potential_eV": 0.4}, "standard_errors": {"work_of_separation_J_per_m2": 0.19, "contact_potential_eV": 0.11, "shortest_distance_across_A": 0.03}, "definitions": {"work_of_separation_J_per_m2": "The energy to part the interface into two relaxed slabs, with the film still strained.", "shortest_distance_across_A": "The shortest distance between an atom of the substrate and one of the film.", "contact_potential_eV": "The film's work function less the substrate's, on the bare faces that join.", "standard_errors": "Rough allowances for tied endings, a field in a slab, charge in r²SCAN's bands or a semimetal's gap on the k-mesh. They aren't statistical, and leave out the method's own error."}, "search": ["the learned potential PET-MAD, with D3's dispersion, relaxed 32 placings of 4 pairs of endings, and has a work of separation of 5.95 J/m² for this one", "Mo₂C ends, before relaxing and in one cell of its face, in Mo₂C, Mo₂C at 1.5 Å", "Fe₄N ends, before relaxing and in one cell of its face, in Fe₄, N at 1.1 Å, Fe₄ at 2.2 Å", "the potential has no spin, and was given Cr in place of Fe", "in the search, magnetic Fe₄N kept its bulk's structure throughout"], "other_endings": ["in the same DFT with Mo₂C ending in another arrangement of the same planes, which ranks 0.37 J/m² behind: contact potential +0.62 eV and work of separation 4.53 J/m², with a bare work function of 4.19 eV for Mo₂C and Fe–C nearest across (its joined cell's furthest atom, of Fe, moved 0.46 Å)", "in the same DFT with Fe₄N ending in N, Fe₄ at 1.1 Å, N at 2.2 Å, which ranks 0.63 J/m² behind: contact potential +1.29 eV and work of separation 4.31 J/m², with a bare work function of 5.69 eV for Fe₄N and N–Mo nearest across (its joined cell's furthest atom, of Fe, moved 0.26 Å)", "another pair of endings ties with the first, in this ranking or in the potential's alone, so its values could have come first"], "bonding": "shortest distance across 1.96 Å (Fe–C, the film's atom first); contacts within 1.17 times their covalent radii and 0.7 Å of both atoms' shortest: Fe–C 8.1 per nm² at 1.96–2.12 Å, Fe–Mo 16.3 per nm² at 2.41–3.04 Å", "magnetism": ["bulk Fe₄N is ferromagnetic, with 2.7 to 3.1 µB on Fe and 10.9 µB for each formula unit, which came lowest from 6 collinear starts in VASP's r²SCAN before it was relaxed, by 132 meV for each magnetic atom; longer and non-collinear orders weren't tried, and the real crystal's may differ", "in our DFT code's spheres, which differ from VASP's, its magnetic atoms nearest the interface have 2.3 to 2.8 µB on Fe, against 2.7 to 3.1 µB on Fe at the bare face; inside the slab they have 2.4 to 3.1 µB on Fe", "with spins started as in the bulk, the joined cell has 129.5 µB, and its parts 133.8"], "moments_of_the_structures_atoms_bohr_magnetons": [-0.05, -0.06, -0.0, -0.0, -0.01, -0.01, -0.01, -0.0, 0.0, -0.0, -0.0, -0.01, -0.01, -0.01, 0.0, -0.0, -0.01, -0.01, 0.04, -0.02, -0.0, -0.03, -0.09, -0.1, -0.06, -0.05, -0.0, -0.0, -0.01, -0.01, -0.01, -0.01, 0.0, -0.0, -0.0, -0.0, 0.0, -0.01, 0.0, -0.0, -0.0, -0.03, -0.0, -0.01, -0.01, -0.03, -0.11, -0.13, 0.17, 3.24, 2.59, 2.66, 2.59, 0.1, 3.1, 2.5, 2.57, 2.5, 0.08, 3.11, 2.49, 2.56, 2.46, 0.07, 3.11, 2.46, 2.53, 2.46, 0.07, 2.99, 2.44, 2.57, 2.52, 0.03, 2.83, 2.4, 2.57, 2.75, 0.17, 3.24, 2.59, 2.66, 2.59, 0.1, 3.1, 2.51, 2.57, 2.5, 0.08, 3.12, 2.45, 2.54, 2.48, 0.07, 3.09, 2.45, 2.59, 2.5, 0.05, 3.02, 2.45, 2.48, 2.38, -0.01, 2.7, 2.75, 2.65, 2.26], "structure": {"cell_A": [[0.0, 5.207, 0.0], [-9.442, 0.0, 0.0], [0.0, 0.0, 38.4]], "symbols": "Mo Mo C C Mo Mo Mo Mo C C Mo Mo Mo Mo C C Mo Mo Mo Mo C C Mo Mo Mo Mo C C Mo Mo Mo Mo C C Mo Mo Mo Mo C C Mo Mo Mo Mo C C Mo Mo N Fe Fe Fe Fe N Fe Fe Fe Fe N Fe Fe Fe Fe N Fe Fe Fe Fe N Fe Fe Fe Fe N Fe Fe Fe Fe N Fe Fe Fe Fe N Fe Fe Fe Fe N Fe Fe Fe Fe N Fe Fe Fe Fe N Fe Fe Fe Fe N Fe Fe Fe Fe", "substrate_atoms": 48, "positions_from_the_learned_potential_A": [[-3.33, 4.79, 7.14], [-1.38, 3.02, 7.14], [-2.36, 1.3, 6.92], [-4.72, 3.91, 8.45], [-3.51, 2.19, 8.51], [-1.21, 0.41, 8.51], [-1.2, 3.01, 9.96], [-3.53, 4.8, 9.97], [-4.72, 1.3, 9.99], [-2.36, 3.9, 11.5], [-1.15, 0.41, 11.51], [-3.57, 2.19, 11.51], [-3.55, 4.79, 13.0], [-1.16, 3.02, 13.01], [-2.36, 1.3, 12.97], [-4.73, 3.9, 14.55], [-3.56, 2.21, 14.46], [-1.16, 0.41, 14.47], [-1.16, 3.09, 16.13], [-3.54, 4.72, 16.11], [-4.7, 1.31, 15.9], [-2.51, 3.96, 17.87], [-1.22, 0.47, 17.35], [-3.47, 2.11, 17.34], [-8.05, 4.79, 7.14], [-6.1, 3.02, 7.14], [-7.08, 1.3, 6.92], [-9.44, 3.91, 8.45], [-8.23, 2.19, 8.51], [-5.93, 0.41, 8.51], [-5.92, 3.01, 9.96], [-8.25, 4.8, 9.97], [-0.0, 1.3, 9.99], [-7.08, 3.9, 11.5], [-5.88, 0.41, 11.51], [-8.29, 2.19, 11.51], [-8.28, 4.79, 13.0], [-5.88, 3.03, 13.01], [-7.08, 1.31, 12.97], [-0.01, 3.91, 14.54], [-8.28, 2.21, 14.47], [-5.88, 0.4, 14.46], [-5.88, 3.1, 16.15], [-8.27, 4.73, 16.1], [-9.42, 1.31, 15.92], [-7.23, 3.99, 17.87], [-5.94, 0.48, 17.3], [-8.19, 2.14, 17.38], [-8.5, 0.09, 31.48], [-0.63, 2.69, 30.38], [-7.71, 4.0, 30.38], [-0.63, 0.09, 30.38], [-7.71, 1.39, 30.38], [-2.2, 0.09, 29.28], [-8.5, 0.09, 28.18], [-1.42, 4.0, 28.18], [-8.5, 2.69, 28.18], [-1.42, 1.39, 28.18], [-0.63, 2.69, 27.08], [-2.2, 0.09, 25.98], [-9.28, 1.39, 25.98], [-2.2, 2.69, 25.98], [-9.28, 4.0, 25.98], [-8.5, 0.09, 24.88], [-0.63, 2.69, 23.78], [-7.71, 4.0, 23.78], [-0.63, 0.09, 23.78], [-7.71, 1.39, 23.78], [-2.2, 0.09, 22.68], [-8.5, 0.09, 21.58], [-1.42, 4.0, 21.58], [-8.5, 2.69, 21.58], [-1.42, 1.39, 21.58], [-0.63, 2.69, 20.48], [-2.2, 0.09, 19.38], [-9.28, 1.39, 19.38], [-2.2, 2.69, 19.38], [-9.28, 4.0, 19.38], [-3.78, 2.69, 31.48], [-5.35, 0.09, 30.38], [-2.99, 1.39, 30.38], [-5.35, 2.69, 30.38], [-2.99, 4.0, 30.38], [-6.92, 2.69, 29.28], [-3.78, 2.69, 28.18], [-6.14, 1.39, 28.18], [-3.78, 0.09, 28.18], [-6.14, 4.0, 28.18], [-5.35, 0.09, 27.08], [-6.92, 2.69, 25.98], [-4.56, 4.0, 25.98], [-6.92, 0.09, 25.98], [-4.56, 1.39, 25.98], [-3.78, 2.69, 24.88], [-5.35, 0.09, 23.78], [-2.99, 1.39, 23.78], [-5.35, 2.69, 23.78], [-2.99, 4.0, 23.78], [-6.92, 2.69, 22.68], [-3.78, 2.69, 21.58], [-6.14, 1.39, 21.58], [-3.78, 0.09, 21.58], [-6.14, 4.0, 21.58], [-5.35, 0.09, 20.48], [-6.92, 2.69, 19.38], [-4.56, 4.0, 19.38], [-6.92, 0.09, 19.38], [-4.56, 1.39, 19.38]], "relaxed_positions_A": [[-3.33, 4.79, 7.14], [-1.38, 3.02, 7.14], [-2.36, 1.3, 6.92], [-4.72, 3.91, 8.45], [-3.51, 2.19, 8.51], [-1.21, 0.41, 8.51], [-1.2, 3.01, 9.96], [-3.53, 4.8, 9.97], [-4.72, 1.3, 9.99], [-2.36, 3.9, 11.5], [-1.15, 0.41, 11.51], [-3.57, 2.19, 11.51], [-3.56, 4.79, 13.0], [-1.17, 3.02, 13.0], [-2.36, 1.3, 12.98], [-4.72, 3.92, 14.51], [-3.52, 2.19, 14.53], [-1.21, 0.42, 14.53], [-1.18, 3.04, 16.02], [-3.55, 4.8, 16.03], [-4.69, 1.33, 16.07], [-2.43, 3.96, 17.62], [-1.22, 0.41, 17.45], [-3.35, 2.16, 17.49], [-8.05, 4.79, 7.14], [-6.1, 3.02, 7.14], [-7.08, 1.3, 6.92], [-9.44, 3.91, 8.45], [-8.23, 2.19, 8.51], [-5.93, 0.41, 8.51], [-5.92, 3.01, 9.96], [-8.25, 4.8, 9.97], [-0.0, 1.3, 9.99], [-7.08, 3.9, 11.5], [-5.88, 0.41, 11.51], [-8.29, 2.19, 11.51], [-8.27, 4.79, 13.0], [-5.89, 3.02, 13.0], [-7.08, 1.3, 12.98], [-0.01, 3.91, 14.5], [-8.25, 2.19, 14.51], [-5.91, 0.43, 14.53], [-5.89, 3.03, 16.02], [-8.26, 4.77, 16.0], [-9.43, 1.32, 16.02], [-7.15, 3.89, 17.57], [-5.99, 0.39, 17.43], [-8.09, 2.07, 17.44], [-7.74, 0.76, 31.51], [0.12, 3.37, 30.41], [-6.96, 4.67, 30.41], [0.12, 0.76, 30.41], [-6.96, 2.06, 30.41], [-1.45, 0.76, 29.31], [-7.74, 0.76, 28.21], [-0.66, 4.67, 28.21], [-7.74, 3.37, 28.21], [-0.66, 2.06, 28.21], [0.12, 3.37, 27.11], [-1.45, 0.76, 26.01], [-8.53, 2.06, 26.01], [-1.45, 3.37, 26.01], [-8.53, 4.67, 26.01], [-7.74, 0.76, 24.91], [0.18, 3.48, 23.79], [-6.9, 4.75, 23.73], [0.1, 0.84, 23.82], [-7.0, 2.16, 23.86], [-1.47, 0.8, 22.69], [-7.92, 0.8, 21.78], [-0.64, 4.89, 21.44], [-7.74, 3.46, 21.45], [-0.8, 2.36, 21.75], [0.1, 3.51, 20.39], [-1.85, 1.11, 19.7], [-8.96, 1.8, 19.67], [-1.6, 3.61, 19.37], [-8.52, 4.67, 18.94], [-3.02, 3.37, 31.51], [-4.6, 0.76, 30.41], [-2.24, 2.06, 30.41], [-4.6, 3.37, 30.41], [-2.24, 4.67, 30.41], [-6.17, 3.37, 29.31], [-3.02, 3.37, 28.21], [-5.38, 2.06, 28.21], [-3.02, 0.76, 28.21], [-5.38, 4.67, 28.21], [-4.6, 0.76, 27.11], [-6.17, 3.37, 26.01], [-3.81, 4.67, 26.01], [-6.17, 0.76, 26.01], [-3.81, 2.06, 26.01], [-3.02, 3.37, 24.91], [-4.59, 0.67, 23.87], [-2.26, 2.0, 23.87], [-4.57, 3.32, 23.75], [-2.15, 4.57, 23.75], [-6.19, 3.35, 22.66], [-3.04, 3.36, 21.59], [-5.51, 1.81, 21.8], [-3.15, 0.72, 21.69], [-5.29, 4.35, 21.35], [-4.67, 0.65, 20.48], [-6.28, 3.35, 19.26], [-3.83, 4.75, 19.01], [-6.56, 0.86, 19.77], [-4.2, 2.28, 19.73]], "largest_force_eV_per_A": 0.072}, "run_times": ["structure search with the learned potential PET-MAD and D3 (108 atoms): 225 s on 16 vCPUs (AMD EPYC).", "r²SCAN+rVV10 relaxation of a slab in our DFT code, 9 runs (48 to 108 atoms): 61 to 3,622 s each on 16 vCPUs (AMD EPYC, Intel Xeon).", "r²SCAN+rVV10 single point of a slab in our DFT code, 3 runs (108 atoms): 511 to 834 s each on 60 vCPUs (AMD EPYC, Intel Xeon).", "r²SCAN+rVV10 single point of a slab in our DFT code, 4 runs (48 to 60 atoms): 28 to 199 s each on 16 vCPUs (AMD EPYC, Intel Xeon)."]}